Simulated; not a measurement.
{"formula": "La2TeO5", "space_group": "P2_1/c", "property": "Bader charges", "method": {"name": "r²SCAN, with Bader's analysis of the density", "program": "our DFT code", "known_error": "In our tests on over 100 crystals, our DFT code's and VASP's mean charges of an element differed by 0.01 e in the median, and by about 0.3 e at most, in perchlorates, where our DFT code's match a calculation with all the electrons."}, "notes": ["Sites are numbered by element in the order of the structure's list, and are given only where an element's atoms differ by 0.05 e or more.", "A Bader charge is not an oxidation state: in a salt it's usually smaller, and in an alloy it also counts how the atoms share the space.", "Our own script averages the atoms' charges, and gives any maximum of the density on a bond between two like atoms of a non-metal or metalloid to those atoms.", "The values leave out spin–orbit coupling.", "The remaining notes are on the crystal's structure and ground state.", "The gap in r²SCAN is typically 20 to 30% too narrow, by our tests."], "values": {"mean_charges_e": {"La": 2.17, "Te": 2.29, "O": -1.32}, "charges_of_unlike_sites_e": {"La1": 2.13, "La2": 2.2, "O1": -1.35, "O2": -1.38, "O3": -1.31, "O4": -1.26, "O5": -1.31}, "mean_basin_volumes_Å3": {"La": 18.6, "Te": 17.5, "O": 14.7}}, "structure": {"cell": {"a": 10.164, "b": 7.423, "c": 6.91, "beta": 100.26}, "sites": [["La", "4e", 0.0341, 0.1219, 0.2485], ["La", "4e", 0.3708, 0.13, 0.0776], ["Te", "4e", 0.2847, 0.6014, 0.0945], ["O", "4e", 0.0852, 0.6493, 0.9361], ["O", "4e", 0.1318, 0.1074, 0.9546], ["O", "4e", 0.2859, 0.0758, 0.3874], ["O", "4e", 0.3864, 0.7249, 0.4927], ["O", "4e", 0.4225, 0.0644, 0.7485]], "relaxed_in": "r²SCAN", "starting_structure": "a calculated one from the Alexandria database"}, "ground_state": {"method": "r²SCAN", "program": "our DFT code", "energy_above_hull_meV_per_atom": 92, "magnetic_order": "none"}, "run_times": {"this_property": ["Our DFT code, r²SCAN single point with Bader charges (32 atoms, 90 k-points): 31 s on 16 vCPUs (AMD EPYC)."]}}